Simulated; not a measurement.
{"formula": "Sc4PdAg", "space_group": "F-43m", "property": "orbital make-up of the electronic states", "method": {"name": "r²SCAN, with Löwdin's projections of the states", "program": "our DFT code", "known_error": "In our tests on 61 crystals, our DFT code and VASP agreed within 0.05 eV on a centre and 1 point on a share nine times in ten, but another choice of orbitals often changes a share by 10 to 60% of itself, and typically moves a centre by 0.1 eV, or by 0.3 for an early metal's d and 0.7 for a metal's p."}, "notes": ["Our DFT code projects the states on free atoms' orbitals, made orthogonal by Löwdin's method, and our own script averages over energy, so counts and shares are approximate.", "A shell's centre is the mean energy of the middle 80% of its filled states, over all its element's atoms, and its marks are the means around their 10% and 90% points. Its count includes its share of the bonds, so a formally empty shell has one too.", "Energies are from the Fermi level, and states are counted down to −12 eV, or −17 for Sc 3d. A shell may have gaps between its marks, so its centre is a mean and needn't be a level. Weight in a distant band can pull a mark far out, and the centre too.", "Densities of states are of both spins, and are converged to about 5%, except beside narrow peaks and in dips. Those at the Fermi level are averaged over about 0.1 eV, so beside a steep edge they take in its tail.", "The rest of the states lies in shells that aren't named, such as most elements' outer s, or in no orbital, as between the atoms. Most metals' empty p shells aren't projected on, so their neighbours' counts and shares take in part of that weight.", "The d shell of Sc is wide enough to take in part of the neighbours' states, so its weight in the filled states and at the Fermi level can be too high."], "structure": {"cell": {"a": 12.62}, "sites": [["Sc", "16e", 0.1148, 0.1148, 0.1148], ["Sc", "24f", 0.3154, 0, 0], ["Sc", "24g", 0.5655, 0.25, 0.25], ["Pd", "16e", 0.9018, 0.9018, 0.9018], ["Ag", "16e", 0.3342, 0.3342, 0.3342]], "relaxed_in": "r²SCAN", "starting_structure": "a calculated one from the Alexandria database"}, "values": {"filled_shells": {"Sc 3d": {"electrons_per_atom": 1.8, "centre_eV": -1.32, "lower_mark_eV": -4.1, "upper_mark_eV": -0.2}, "Pd 4d": {"electrons_per_atom": 9.2, "centre_eV": -3.87, "lower_mark_eV": -4.4, "upper_mark_eV": -3.2}, "Ag 4d": {"electrons_per_atom": 9.7, "centre_eV": -5.39, "lower_mark_eV": -5.9, "upper_mark_eV": -4.8}}, "states_at_the_fermi_level_per_eV_per_atom": 1.02, "mean_states_per_eV_per_atom_in_ranges_from_the_fermi_level": {"−1.5 to 0 eV": 0.73, "−0.3 to 0 eV": 0.87, "0 to 0.3 eV": 1.12, "0 to 1.5 eV": 1.26}, "shares_at_the_fermi_level_percent": {"Sc 3d": 74, "Pd 4d": 2, "Ag 4d": 1, "the rest": 23}, "states_at_the_fermi_level_per_eV_per_atom_of_its_element": {"Sc 3d": 1.13, "Pd 4d": 0.1, "Ag 4d": 0.065}}, "ground_state": {"method": "r²SCAN", "program": "our DFT code", "energy_above_hull_meV_per_atom": 0, "magnetic_order": "none"}, "notes_on_the_results": {"notes": ["Within 1.5 eV of the Fermi level the density of states, per eV and atom and averaged over about 0.1 eV, is highest (1.80) at the upper end of that range. Within 1.5 eV of the Fermi level it is lowest (0.37) at +0.50 eV."]}, "run_times": {"this_property": ["Our DFT code, r²SCAN single point with density of states (24 atoms, 5×5×5 k-mesh, 9×9×9 k-mesh for the density of states): 1.7 min on 16 vCPUs (Intel Xeon)."]}}